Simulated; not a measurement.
{"formula": "TlScP2S7", "space_group": "C2", "property": "band gap", "method": {"name": "HSE06, without phonons or spin–orbit coupling, but for the values that name the coupling", "program": "dft", "known_error": "In our tests on 150 semiconductors to which it gave 1 to 4 eV, HSE06 missed the measured gap by 0.3 eV on average, and was up to about 1 eV too narrow in ionic ones."}, "notes": ["HSE06's band edges were sought on its k-mesh, at points where the ground state's bands lie at or near their edges, and where its own levels pointed to a narrower gap. So a place that symmetry doesn't fix is usually taken from those bands, and is only rough.", "The change that spin–orbit coupling makes to the gap is from HSE06 made self-consistent with it.", "Coordinates of k are in the reciprocal axes of the conventional cell."], "values": {"band_gap_eV": 2.91, "gap_type": "indirect", "valence_top_at": "zone-boundary point k = (0, 0, 0.5)", "conduction_bottom_at": "near k = (0.04, 0, −0.25)", "least_direct_gap_eV": 3.03, "least_direct_gap_at": "zone-boundary point k = (0, 0, 0.5)", "band_gap_with_spin_orbit_eV": 2.89, "least_direct_gap_with_spin_orbit_eV": 3.01}, "structure": {"cell": {"a": 8.668, "b": 9.837, "c": 6.256, "beta": 98.15}, "sites": [["Tl", "2a", 0, 0, 0], ["Sc", "2b", 0, 0.3864, 0.5], ["P", "4c", 0.1972, 0.7382, 0.5912], ["S", "2b", 0, 0.8688, 0.5], ["S", "4c", 0.1368, 0.5739, 0.7523], ["S", "4c", 0.168, 0.3601, 0.1988], ["S", "4c", 0.2012, 0.2108, 0.6758]], "relaxed_in": "r²SCAN+rVV10", "starting_structure": "a calculated one from the Materials Project"}, "ground_state": {"method": "r²SCAN+rVV10", "program": "dft", "energy_above_hull_meV_per_atom": 0, "band_gap_eV": 2.18, "band_gap_with_spin_orbit_eV": 2.16, "magnetic_order": "none"}, "notes_on_the_results": {"notes": ["At their nearest, the two edges' k-points lie 0.25 Å⁻¹ apart."]}, "run_times": {"this_property": ["HSE06 single point with band energies, 2 runs (11 atoms): 17 s (18 k-points, bands at 1 k-point) and 28 s (36 k-points, bands at 5 k-points) on 16 vCPUs (AMD EPYC).", "HSE06+SOC single point with band energies (11 atoms, 18 k-points, bands at 1 k-point): 2.1 min on 16 vCPUs (AMD EPYC).", "Together these used 45 vCPU-minutes."]}}